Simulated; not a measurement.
{"formula": "K3Pd3P2", "space_group": "R-3m", "property": "electric field gradients and quadrupole couplings", "method": {"name": "r²SCAN", "program": "dft", "known_error": "In our tests on 74 crystals, 83 quadrupole couplings of various elements lay typically 10% from the measured ones, and within 25% four times in five, though small ones can be far off."}, "notes": ["The gradients are for atoms at rest. Vzz is the tensor's principal value of largest size. A coupling is the size of eQVzz/h, for the isotope's tabulated quadrupole moment Q (Stone, IAEA, INDC(NDS)-0833, 2021). A site's number counts its element's sites in the structure's order."], "caution": "Some of these results are doubtful; see the notes after them.", "structure": {"cell": {"a": 5.705, "c": 20.215}, "sites": [["K", "3a", 0, 0, 0], ["K", "6c", 0, 0, 0.4119], ["Pd", "9d", 0.5, 0, 0.5], ["P", "6c", 0, 0, 0.2488]], "relaxed_in": "r²SCAN", "starting_structure": "a calculated one, made by putting other elements into a structure from the Materials Project or the Crystallography Open Database and relaxing it with the learned potential PET-OMat"}, "values": {"sites": {"K1": {"Vzz_1e21_V_per_m2": -1.87, "asymmetry": 0.0, "Vzz_axis": "along c", "isotope": "39K", "quadrupole_coupling_size_MHz": 2.72, "highest_NQR_line_MHz": 1.36}, "K2": {"Vzz_1e21_V_per_m2": 0.52, "asymmetry": 0.0, "Vzz_axis": "along c (along its bonds to K and P)", "isotope": "39K", "quadrupole_coupling_size_MHz": 0.764, "highest_NQR_line_MHz": 0.382}, "Pd": {"Vzz_1e21_V_per_m2": null}, "P": {"Vzz_1e21_V_per_m2": -2.61, "asymmetry": 0.0}}}, "ground_state": {"method": "r²SCAN", "program": "dft", "energy_above_hull_meV_per_atom": 0, "magnetic_order": "none"}, "notes_on_the_results": {"notes": ["In 10²¹ V/m², Vzz comes out as −11.2 (asymmetry 0.23) at Pd. That isn't given as a value, since it's what is left of large parts that cancel, on which our codes have disagreed.", "At P, a coarser mesh of k-points may change the gradient by up to a quarter, or by 0.04 × 10²¹ V/m² where it is small."]}, "run_times": {"this_property": ["r²SCAN single point with electric field gradients, 2 runs (8 atoms): 6 s (11×11×11 k-mesh) and 14 s (2,646 k-points) on 16 vCPUs."]}}